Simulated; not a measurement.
{"formula": "YIr2AlB", "space_group": "Cmcm", "property": "optical response and colour of a metal", "method": {"name": "r²SCAN", "program": "dft", "known_error": "In our tests on 21 metals, its reflectance near 633 nm missed the measured one by 4 percentage points in the median, but by 19 to 28 in copper, TiN and AuAl₂, and in an earlier test by 38 in VN."}, "notes": ["The spectrum is that of independent particles, without local fields or spin–orbit coupling. The free electrons' damping isn't calculated, but taken as 0.1 eV. The transitions between bands are smeared by 0.1 eV, and their lifetimes, which would smooth peaks and dips, are left out.", "A reflectance is a flat surface's at normal incidence, and the colour is that of its mirror reflection in daylight. They and ε are means over polarisations. The film is free-standing and has that mean ε, and the sunlight is AM1.5G. The sphere is far smaller than the wavelength, and a value for a range is a mean over photon energy.", "The lowest plasmon is taken as the first energy at which ε₁ rises through zero with an ε₂ under 2, or under 5 if that zero is sharp. The strongest peak of energy loss can lie far higher. Over 8 eV ε₁ often grazes zero, so the plasmon can be many eV wide, and another zero could have counted. Its energy hasn't been tested against measurement."], "structure": {"cell": {"a": 3.978, "b": 11.231, "c": 7.258}, "sites": [["Y", "4c", 0, 0.4466, 0.25], ["Ir", "8f", 0, 0.1657, 0.059], ["Al", "4c", 0, 0.7283, 0.25], ["B", "4a", 0, 0, 0]], "relaxed_in": "r²SCAN", "starting_structure": "a calculated one from the Alexandria database"}, "values": {"unscreened_plasma_energy_of_free_electrons_eV": 3.59, "least_unscreened_plasma_energy_over_polarisations_eV": 2.76, "polarisation_of_plasmon_and_onset": "along c", "lowest_plasmon_eV": 16.73, "interband_onset_eV": null, "reflectance_percent": {"450 nm": 45, "550 nm": 46, "633 nm": 47, "650 nm": 47}, "permittivity_at_633_nm": {"ε1": 1.9, "ε2": 16}, "interband_ε2": {"0.5 eV": 55, "0.75 eV": 37, "1 eV": 21, "1.25 eV": 22, "1.5 eV": 23, "2 eV": 16, "3 eV": 12, "5 eV": 7.6}, "colour_CIELAB": {"L*": 73, "a*": 2, "b*": 2, "C*": 3}, "sunlight_absorbed_by_an_opaque_piece_percent": 47, "daylight_through_a_10_nm_film_percent": 30, "width_of_hyperbolic_range_eV": 0.0, "absorption_of_a_small_sphere_in_water_um2_per_um3": {"400 to 700 nm": 17, "700 to 1350 nm": 7.3}, "mean_interband_ε2_from_800_to_2500_nm": 30}, "ground_state": {"method": "r²SCAN", "program": "dft", "energy_above_hull_meV_per_atom": 56, "magnetic_order": "none"}, "notes_on_the_results": {"notes": ["The free electrons' plasma energy is 3.59 eV (3.9 along a, 2.8 along b and 3.9 along c). The plasmon is given for light polarised along c, where the crystal conducts best. That polarisation's ε₁ first rises through zero at 1.68 eV, but with an ε₂ of 11 that is too damped to count as a plasmon. The lowest zero that is sharp, or has little loss, is the plasmon at 16.73 eV.", "For light polarised along c, the ε₂ of the transitions between bands is already over 1 at 0.3 eV, the lowest energy that is looked at, so no onset is given. A clear window, in which it stays under 1 just above the plasmon, is looked for only where the plasmon lies under 5 eV.", "At 633 nm, by axis, ε is 4.5 + 14i along a, −2.2 + 20i along b and 3.4 + 12i along c. Depending on the polarisation, it reflects 44% along a, 56% along b and 41% along c, a contrast of 15 points.", "The absorption of a small sphere of it in water has no strong, clear peak between 0.5 and 5 eV, but rises to 56 μm² per μm³ by 5 eV. The sphere's plasmon needs ε₁ near −3.5 and a small ε₂.", "From 4.65 eV to 8 eV, the highest that is looked at, ε₁ is negative for one polarisation and positive for another, and that is the widest of several such stretches. But to count as hyperbolic it has to be larger in size than ε₂ in both, and no such range is 0.05 eV wide. Within that stretch it comes nearest at 6.33 eV, where ε is 1.4 + 5.2i along a, −1.6 + 6.2i along b and 1.0 + 5.7i along c."]}, "run_times": {"this_property": ["r²SCAN single point with independent-particle optics (10 atoms, 384 k-points, 131 bands, k·p interpolation between the k-points): 92 s on 4 vCPUs (Intel Xeon)."]}}